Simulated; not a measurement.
{"formula": "Cs2HgZn3F12", "space_group": "C2/m", "property": "band gap", "method": {"name": "HSE06, without phonons or spin–orbit coupling", "program": "dft", "known_error": "In our tests HSE06 left no gap in two magnets that are measured to have one of about 1 eV or more."}, "notes": ["The calculation keeps the crystal's symmetry, so it could miss a gap that needs orbitals or charges to order, or atoms to pair.", "The remaining notes are on the crystal's structure and ground state.", "Without a U, r²SCAN can turn an insulating oxide or halide with moments into a metal.", "r²SCAN can give a metal moments that are too large, or that the real one lacks, and can choose the wrong order."], "caution": "The crystal's structure or ground state is in some doubt; see the notes after the results.", "values": {"band_gap_eV": 0.0, "sizes_of_the_largest_moments_within_atomic_spheres_μB": {"Hg": 0.37, "F": 0.19}}, "structure": {"cell": {"a": 12.735, "b": 7.389, "c": 7.521, "beta": 124.08}, "sites": [["Cs", "4i", 0.3958, 0, 0.1643], ["Hg", "2a", 0, 0, 0], ["Zn", "2c", 0, 0, 0.5], ["Zn", "4f", 0.25, 0.25, 0.5], ["F", "4i", 0.0854, 0, 0.8307], ["F", "4i", 0.3015, 0, 0.5123], ["F", "8j", 0.1161, 0.19, 0.5436], ["F", "8j", 0.1262, 0.2315, 0.1822]], "relaxed_in": "r²SCAN", "starting_structure": "a calculated one from the Alexandria database"}, "ground_state": {"method": "r²SCAN", "program": "dft", "energy_above_hull_meV_per_atom": 5, "band_gap_eV": 0.0, "band_gap_with_spin_orbit_eV": 0.0, "magnetic_order": "antiferromagnetic", "kind_of_order_is_decided_in_this_method": false}, "notes_on_the_results": {"notes": ["The remaining notes are on the crystal's structure and ground state.", "The crystal's relaxation began in space group R-3m with 18 atoms in the primitive cell, and didn't keep that symmetry.", "The magnetic order is undecided, since the lowest states are too close to rank with confidence.", "Against the structure on which the magnetic orders were first compared, the lowest one's relaxation shifts atoms by up to 0.14 Å.", "The ground state's Fermi level lies about 0.4 eV below a gap of about 4.0 eV, with 4 holes between them for every 36 atoms."]}, "run_times": {"this_property": ["HSE06 single point with band energies (36 atoms, 30 k-points, bands at 9 k-points, spin-polarised): 1.8 min on 32 vCPUs (AMD EPYC)."]}}